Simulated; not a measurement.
{"formula": "La6In2Ge", "space_group": "P-62m", "property": "magnetic ground state among collinear orders", "method": {"name": "r²SCAN", "program": "dft", "known_error": "On metals with no moment on V to Ni or in an f shell in our tests, it told rightly whether a magnet has a net moment or is an antiferromagnet in 4 of 7, gave moments to 7 of 18 that have no magnetic order, and made weak magnets' moments several times too large. Its competing phases and elements may have used any of our builds. Put on one zero, their energies agreed within 0.13 meV per atom in nine of ten, but about one magnetic run in fifty ended in another state."}, "notes": ["The moments are spins alone, and a site's is that within a sphere whose radius is about 0.4 of its atom's shortest bond.", "A label such as La1 counts that element's sites, in the structure's order.", "The polarisation is averaged over about 0.1 eV.", "r²SCAN can give a metal moments that are too large, or that the real one lacks, and can choose the wrong order."], "caution": "Some of these results are doubtful; see the notes after them.", "values": {"magnetic_order": "ferromagnetic", "kind_of_order_is_decided_in_this_method": true, "net_moment_μB_per_formula_unit": 4.17, "magnetisation_T": 0.16, "site_moments_μB": {"La1": 0.29, "La2": 0.34, "In": -0.12, "Ge": -0.06}, "spin_polarisation_at_fermi_level_percent": 77, "list_of_orders": [{"order": "parallel spins", "energy_meV_per_magnetic_atom": 0}, {"order": "spins opposed in all of the La2–La2 pairs at 4.56 Å (0.3 μB on only half of the La)", "energy_meV_per_magnetic_atom": 25}, {"order": "spins opposed in 2/9 of the La1–La2 pairs at 3.80 Å and none of the La2–La2 pairs at 4.56 Å", "energy_meV_per_magnetic_atom": 28}]}, "structure": {"cell": {"a": 8.71, "c": 4.565}, "sites": [["La", "3f", 0.2538, 0, 0], ["La", "3g", 0.6025, 0, 0.5], ["In", "2c", "1/3", "2/3", 0], ["Ge", "1b", 0, 0, 0.5]], "relaxed_in": "r²SCAN", "starting_structure": "a calculated one from the Alexandria database"}, "ground_state": {"method": "r²SCAN", "program": "dft", "energy_above_hull_meV_per_atom": 11}, "notes_on_the_results": {"notes": ["By their coarse meshes of k-points, the list's energies can be several meV off.", "This is the lowest state found from eight collinear starts. The list's distances and energies, per La, are from rougher runs with fewer k-points, on the structure relaxed from parallel spins. With the two compared states relaxed and with the full k-points, the best other state lies 24 meV per La higher. The list leaves out the state without moments, which lies at +66."]}}